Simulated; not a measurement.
{"formula": "Li3HfV2S6", "space_group": "C2/m", "property": "magnetic ground state among collinear orders", "method": {"name": "r²SCAN", "program": "dft", "known_error": "On insulators without a U in our tests, it told rightly whether a magnet has a net moment or is an antiferromagnet in 124 of 135, missed measured ordered moments by 0.4 μB on average, and gave an order to 9 of 22 that really have none. Its competing phases and elements may have used any of our builds. Put on one zero, their energies agreed within 0.13 meV per atom in nine of ten, but about one magnetic run in fifty ended in another state."}, "notes": ["The moments are spins alone, and a site's is that within a sphere whose radius is about 0.4 of its atom's shortest bond.", "The values with spin–orbit coupling rest on a further run, with no atom moved and the spins started along c. All the others leave it out."], "caution": "Some of these results are doubtful; see the notes after them.", "values": {"magnetic_order": "antiferromagnetic", "kind_of_order_is_decided_in_this_method": true, "net_moment_μB_per_formula_unit": 0.0, "site_moments_μB": {"V": [2.0, -2.0]}, "with_spin_orbit": {"sizes_of_spin_moments_μB": {"V": 2.0}}, "without_it_on_the_same_k_points": {"sizes_of_spin_moments_μB": {"V": 2.0}}, "list_of_orders": [{"order": "the ground state's order (spins opposed in none of the V–V pairs at 3.31 Å, half at 3.70 Å and none at 6.43 Å)", "energy_meV_per_magnetic_atom": -17.0}, {"order": "spins opposed in none of the V–V pairs at 3.31 Å, half at 3.70 Å and all at 6.43 Å", "energy_meV_per_magnetic_atom": -16.3}, {"order": "spins opposed in none of the V–V pairs at 3.31 Å, all at 3.70 Å and all at 6.43 Å", "energy_meV_per_magnetic_atom": -6.5}, {"order": "spins opposed in none of the V–V pairs at 3.31 Å, all at 3.70 Å and none at 6.43 Å", "energy_meV_per_magnetic_atom": -4.5}, {"order": "parallel spins", "energy_meV_per_magnetic_atom": 0}, {"order": "spins opposed in all of the V–V pairs at 3.31 Å, none at 3.70 Å and none at 6.43 Å", "energy_meV_per_magnetic_atom": 68}]}, "structure": {"cell": {"a": 6.212, "b": 10.578, "c": 6.444, "beta": 108.79}, "sites": [["Li", "2a", 0, 0, 0], ["Li", "4g", 0, 0.3287, 0], ["Hf", "2d", 0, 0.5, 0.5], ["V", "4h", 0, 0.157, 0.5], ["S", "4i", 0.2444, 0, 0.7422], ["S", "8j", 0.2551, 0.1708, 0.2676]], "relaxed_in": "r²SCAN", "starting_structure": "a calculated one from the Alexandria database"}, "ground_state": {"method": "r²SCAN", "program": "dft", "energy_above_hull_meV_per_atom": 0}, "notes_on_the_results": {"notes": ["By their coarse meshes of k-points, the list's energies can be several meV off.", "Spins are parallel out to 3.32 Å, and opposed in half of the V–V pairs at 3.68 Å. The spins form (110) layers 1.6 to 3.5 Å apart, two up and two down.", "This is the lowest state found from 13 collinear starts. The list's distances and energies, per V, are from rougher runs with fewer k-points, on the structure relaxed from parallel spins. With the two compared states relaxed and with the full k-points, this state lies 19.8 meV per V below parallel spins. The list leaves out further states, from −2.3 up. In the list, the state at +68 is a metal.", "In its magnetic order, a distortion strains the crystal by up to 0.3% and shifts atoms by up to 0.02 Å, which is averaged out in the structure that is given.", "Without a U, the gap in r²SCAN of a compound with moments on an open d shell can be several times too narrow."]}}